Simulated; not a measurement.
{"formula": "LiThPt2Ga2", "space_group": "P-3m1", "property": "Bader charges", "method": {"name": "r²SCAN, with Bader's analysis of the density", "program": "our DFT code", "known_error": "In our tests on over 100 crystals, our DFT code's and VASP's mean charges of an element differed by 0.01 e in the median, and by about 0.3 e at most, in perchlorates, where our DFT code's match a calculation with all the electrons."}, "notes": ["A Bader charge is not an oxidation state: in a salt it's usually smaller, and in an alloy it also counts how the atoms share the space.", "Our own script averages the atoms' charges, and gives any maximum of the density on a bond between two like atoms of a non-metal or metalloid to those atoms.", "Electrons between the atoms, as in an electride, count as an atom's unless the density has a maximum there.", "The values leave out spin–orbit coupling."], "structure": {"cell": {"a": 4.329, "c": 6.785}, "sites": [["Li", "1a", 0, 0, 0], ["Th", "1b", 0, 0, 0.5], ["Pt", "2d", "1/3", "2/3", 0.2297], ["Ga", "2d", "1/3", "2/3", 0.8385]], "relaxed_in": "r²SCAN", "starting_structure": "a calculated one from the Alexandria database"}, "values": {"mean_charges_e": {"Li": 0.86, "Th": 2.0, "Pt": -1.72, "Ga": 0.29}, "mean_basin_volumes_Å3": {"Li": 3.3, "Th": 21.8, "Pt": 27.0, "Ga": 15.6}}, "ground_state": {"method": "r²SCAN", "program": "our DFT code", "energy_above_hull_meV_per_atom": 0, "magnetic_order": "none"}, "run_times": {"this_property": ["Our DFT code, r²SCAN single point with Bader charges (6 atoms, 972 k-points): 51 s on 4 vCPUs (Intel Xeon)."]}}